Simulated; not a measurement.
{"formula": "FeRh6Pt2", "space_group": "P4_2/mnm", "property": "relaxed structure and formation energy", "method": {"name": "r²SCAN", "program": "dft", "known_error": "On magnetic metals in our tests, it missed measured formation enthalpies by 0.08 eV per atom and volumes by 2% on average. Its competing phases and elements may have used any of our builds. Put on one zero, their energies agreed within 0.13 meV per atom in nine of ten, but about one magnetic run in fifty ended in another state."}, "notes": ["A learned potential took the relaxation's first steps, and DFT finished it. No distortion of lower symmetry was looked for, except any that an order of spins or orbitals brings, so the crystal may be unstable against one.", "The values with spin–orbit coupling rest on a further run, with no atom moved and the spins started along c. All the others leave it out.", "The hull is built from a list of measured and predicted phases of these elements, in the same method. Most of those were relaxed by a learned potential and then loosely by DFT, which in a few left the potential's cell as it was.", "In our tests the cohesive energies of 22 transition metals missed by 0.4 eV per atom on average, and a compound carries its elements' errors in proportion.", "The states at the Fermi level are averaged over about 0.1 eV.", "A label such as Rh1 counts that element's sites, in the structure's order.", "The formation energy is relative to ferromagnetic bcc Fe, fcc Rh and fcc Pt.", "Our list of phases has no other structure of this formula, so none was compared.", "r²SCAN puts the magnetic metals Cr, Fe and Co too low in energy beside many of their compounds, so one that has been made can seem unstable, most of all where that element is among its competing phases. In our tests, the formation energies of CoSb, Co₂P, Zr₂Co, HfCo₂, FeGe, FeSi and Cr₃Si lay about 0.1 to 0.2 eV per atom above measured ones, but those of Pt's alloys with Cr or Fe (CrPt₃, FePt, FePt₃ and Fe₃Pt) lay about as far below.", "r²SCAN can give a metal moments that are too large, or that the real one lacks, and can choose the wrong order."], "structure": {"cell": {"a": 8.114, "c": 3.818}, "sites": [["Fe", "2a", 0, 0, 0], ["Rh", "4f", 0.3349, 0.3349, 0], ["Rh", "8i", 0.0019, 0.3338, 0], ["Pt", "4g", 0.3364, 0.6636, 0]], "relaxed_in": "r²SCAN", "before_relaxation": {"source": "a calculated one from the Alexandria database", "space_group": "P4_2/mnm", "cell": {"a": 8.185, "c": 3.843}, "sites": [["Fe", "2a", 0, 0, 0], ["Rh", "4f", 0.3353, 0.3353, 0], ["Rh", "8i", 0.0013, 0.3331, 0], ["Pt", "4g", 0.3362, 0.6638, 0]]}}, "values": {"formation_energy_eV_per_atom": -0.076, "energy_above_hull_meV_per_atom": 44, "cohesive_energy_eV_per_atom": 5.48, "band_gap_eV": 0.0, "states_at_fermi_level_per_eV_per_atom": 1.19, "unenhanced_sommerfeld_coefficient_mJ_per_K2_per_mol_of_atoms": 2.81, "density_g_per_cm3": 14.05, "volume_Å3_per_atom": 13.96, "magnetic_order": "antiferromagnetic", "kind_of_order_is_decided_in_this_method": true, "net_moment_μB_per_formula_unit": 0.0, "formation_energy_with_spin_orbit_eV_per_atom": -0.078, "band_gap_with_spin_orbit_eV": 0.0, "states_at_fermi_level_with_spin_orbit_per_eV_per_atom": 1.19, "dimensions_of_bonding": 3, "is_polar": false, "nearest_neighbours_Å": {"Rh–Pt": 2.67, "Fe–Pt": 2.68}, "neighbours": {"Fe": "4 Pt at 2.68 Å and 8 Rh (4 at 2.69 and 4 at 2.71 Å) [cuboctahedron]", "Rh1": "4 Pt (2 at 2.67 and 2 at 2.74 Å), 2 Fe at 2.69 Å and 6 Rh (2 at 2.70 and 4 at 2.71 Å) [cuboctahedron]", "Rh2": "3 Pt (2 at 2.70 and 1 at 2.75 Å), 8 Rh (6 at 2.70 and 2 at 2.71 Å) and 1 Fe at 2.71 Å [cuboctahedron]", "Pt": "10 Rh at 2.67 to 2.75 Å and 2 Fe at 2.68 Å [cuboctahedron]"}, "shortest_distances_of_other_pairs_Å": {"Pt–Pt": 3.76, "Fe–Fe": 3.82}, "lowest_mixture_of_other_formulas": [{"formula": "Rh", "share_of_atoms": 0.556}, {"formula": "FeRhPt2", "space_group": "P4/mmm", "share_of_atoms": 0.444, "formation_energy_eV_per_atom": -0.27, "structure_is_from": "OQMD"}], "energy_above_that_mixture_meV_per_atom": 44}, "run_times": {"relaxation_and_ground_state": ["The learned potential PET-OMat, first guess at the structure, which DFT may not use (18 atoms): 12 s on 4 vCPUs (AMD EPYC).", "r²SCAN single point, 5 runs (18 atoms): from 22 s (126 k-points, light settings) to 45 s (126 k-points, spin-polarised, light settings) on 4 vCPUs (Intel Xeon), summing to 3.1 min.", "r²SCAN single point, 5 runs (spin-polarised): from 6 s (18 atoms, 126 k-points, light settings) to 78 s (36 atoms, 80 k-points, light settings) on 16 vCPUs, summing to 3.2 min.", "r²SCAN relaxation, 2 runs (18 atoms, 160 k-points, spin-polarised): 42 s (3 steps) and 53 s (5 steps) on 16 vCPUs (Intel Xeon).", "r²SCAN single point with band energies (18 atoms, 350 k-points, bands at 166 k-points, spin-polarised): 58 s on 16 vCPUs (Intel Xeon).", "r²SCAN single point with density of states (18 atoms, 108 k-points, 864-point k-mesh for the density of states, spin-polarised): 73 s on 16 vCPUs (Intel Xeon).", "r²SCAN+SOC single point with density of states (18 atoms, 108 k-points, 864-point k-mesh for the density of states): 2.9 min on 16 vCPUs (Intel Xeon).", "Together these used 2.9 vCPU-hours."]}}